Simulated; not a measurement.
{"formula": "Ba5Ag5Zn2", "space_group": "C2/m", "property": "orbital make-up of the electronic states", "method": {"name": "r²SCAN, with Löwdin's projections of the states", "program": "our DFT code", "known_error": "In our tests on 61 crystals, our DFT code and VASP agreed within 0.05 eV on a centre and 1 point on a share nine times in ten, but another choice of orbitals often changes a share by 10 to 60% of itself, and typically moves a centre by 0.1 eV, or by 0.3 for an early metal's d and 0.7 for a metal's p."}, "notes": ["Our DFT code projects the states on free atoms' orbitals, made orthogonal by Löwdin's method, and our own script averages over energy, so counts and shares are approximate.", "A shell's centre is the mean energy of the middle 80% of its filled states, over all its element's atoms, and its marks are the means around their 10% and 90% points. Its count includes its share of the bonds, so a formally empty shell has one too.", "In our tests against measurement (in arXiv:1505.05245 and arXiv:2007.11150), r²SCAN put the d states of Zn and Cd 1.6 to 3.2 eV too high.", "Energies are from the Fermi level, and states are counted down to −12 eV, or −17 for Ba 5p and Zn 3d. A shell may have gaps between its marks, so its centre is a mean and needn't be a level. Weight in a distant band can pull a mark far out, and the centre too.", "Densities of states are of both spins, and are converged to about 5%, except beside narrow peaks and in dips. Those at the Fermi level are averaged over about 0.1 eV, so beside a steep edge they take in its tail.", "The rest of the states lies in shells that aren't named, such as most elements' outer s, or in no orbital, as between the atoms. Most metals' empty p shells aren't projected on, so their neighbours' counts and shares take in part of that weight.", "The empty d shell of Ba is projected on for the shares, and not for the counts.", "The d shell of Ba is wide enough to take in part of the neighbours' states, so its weight at the Fermi level can be too high.", "These states are calculated without spin–orbit coupling, which would split Ba 5p."], "structure": {"cell": {"a": 17.406, "b": 4.57, "c": 13.027, "beta": 130.97}, "sites": [["Ba", "2a", 0, 0, 0], ["Ba", "4i", 0.3122, 0, 0.4149], ["Ba", "4i", 0.3785, 0, 0.1814], ["Ag", "2c", 0, 0, 0.5], ["Ag", "4i", 0.0709, 0, 0.3278], ["Ag", "4i", 0.2988, 0, 0.8489], ["Zn", "4i", 0.3864, 0, 0.7347]], "relaxed_in": "r²SCAN", "starting_structure": "a calculated one from the Alexandria database"}, "values": {"filled_shells": {"Ba 5p": {"electrons_per_atom": 6.0, "centre_eV": -14.32, "lower_mark_eV": -14.6, "upper_mark_eV": -14.1}, "Ag 4d": {"electrons_per_atom": 9.9, "centre_eV": -4.93, "lower_mark_eV": -5.3, "upper_mark_eV": -4.5}, "Zn 3d": {"electrons_per_atom": 10.0, "centre_eV": -7.57, "lower_mark_eV": -7.6, "upper_mark_eV": -7.5}}, "states_at_the_fermi_level_per_eV_per_atom": 0.71, "mean_states_per_eV_per_atom_in_ranges_from_the_fermi_level": {"−1.5 to 0 eV": 0.39, "−0.3 to 0 eV": 0.64, "0 to 0.3 eV": 0.7, "0 to 1.5 eV": 0.95}, "shares_at_the_fermi_level_percent": {"Ba 5d": 62, "Ag 4d": 2, "the rest": 37}, "states_at_the_fermi_level_per_eV_per_atom_of_its_element": {"Ba 5d": 1.05, "Ag 4d": 0.03, "Zn 3d": 0.005}}, "ground_state": {"method": "r²SCAN", "program": "our DFT code", "energy_above_hull_meV_per_atom": 48, "magnetic_order": "none"}, "notes_on_the_results": {"notes": ["Within 1.5 eV of the Fermi level the density of states, per eV and atom and averaged over about 0.1 eV, is highest (1.22) at +1.10 eV. Within 1.5 eV of the Fermi level it is lowest (0.20) at −0.95 eV."]}, "run_times": {"this_property": ["Our DFT code, r²SCAN single point with density of states, 2 runs (12 atoms, 8×8×8 k-mesh, 15×15×15 k-mesh for the density of states): 7.7 to 15 min each on 16 vCPUs (Intel Xeon).", "Of these, the runs added for the analysis of the shells (methods run: r²SCAN) used 2.1 vCPU-hours.", "Of these, the runs added for the analysis of the Fermi level (methods run: r²SCAN) used 4.1 vCPU-hours.", "A calculation may also rest on runs that weren't added for it."]}}